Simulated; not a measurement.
{"formula": "CaLaRhAu", "space_group": "Amm2", "property": "orbital make-up of the electronic states", "method": {"name": "r²SCAN, with Löwdin's projections of the states", "program": "our DFT code", "known_error": "In our tests on 61 crystals, our DFT code and VASP agreed within 0.05 eV on a centre and 1 point on a share nine times in ten, but another choice of orbitals often changes a share by 10 to 60% of itself, and typically moves a centre by 0.1 eV, or by 0.3 for an early metal's d and 0.7 for a metal's p."}, "notes": ["Our DFT code projects the states on free atoms' orbitals, made orthogonal by Löwdin's method, and our own script averages over energy, so counts and shares are approximate.", "A shell's centre is the mean energy of the middle 80% of its filled states, over all its element's atoms, and its marks are the means around their 10% and 90% points. Its count includes its share of the bonds, so a formally empty shell has one too.", "Energies are from the Fermi level, and states are counted down to −12 eV, or −17 for La 5d. A shell may have gaps between its marks, so its centre is a mean and needn't be a level. Weight in a distant band can pull a mark far out, and the centre too.", "Densities of states are of both spins, and are converged to about 5%, except beside narrow peaks and in dips. Those at the Fermi level are averaged over about 0.1 eV, so beside a steep edge they take in its tail.", "The rest of the states lies in shells that aren't named, such as most elements' outer s, or in no orbital, as between the atoms. Most metals' empty p shells aren't projected on, so their neighbours' counts and shares take in part of that weight.", "The empty d shell of Ca is projected on for the shares, and not for the counts.", "The d shells of Ca and La are wide enough to take in part of the neighbours' states, so their weight in the filled states and at the Fermi level can be too high.", "The f shell of La is empty in the free atom, so its count is mixed in from other states, and its weight in the filled states and at the Fermi level depends much on the projection.", "These states are calculated without spin–orbit coupling, which would split Au 5d."], "structure": {"cell": {"a": 4.226, "b": 4.009, "c": 11.547}, "sites": [["Ca", "2a", 0, 0, 0], ["La", "2b", 0.5, 0, 0.2797], ["Rh", "2a", 0, 0, 0.7302], ["Au", "2b", 0.5, 0, 0.5614]], "relaxed_in": "r²SCAN", "starting_structure": "a calculated one from the Alexandria database"}, "values": {"filled_shells": {"La 5d": {"electrons_per_atom": 2.2, "centre_eV": -2.26, "lower_mark_eV": -5.0, "upper_mark_eV": -0.5}, "La 4f": {"electrons_per_atom": 0.2, "centre_eV": -1.73, "lower_mark_eV": -4.2, "upper_mark_eV": -0.4}, "Rh 4d": {"electrons_per_atom": 8.6, "centre_eV": -1.96, "lower_mark_eV": -3.1, "upper_mark_eV": -1.3}, "Au 5d": {"electrons_per_atom": 9.7, "centre_eV": -5.04, "lower_mark_eV": -5.3, "upper_mark_eV": -4.3}}, "states_at_the_fermi_level_per_eV_per_atom": 0.53, "mean_states_per_eV_per_atom_in_ranges_from_the_fermi_level": {"−1.5 to 0 eV": 0.57, "−0.3 to 0 eV": 0.49, "0 to 0.3 eV": 0.58, "0 to 1.5 eV": 0.7}, "shares_at_the_fermi_level_percent": {"La 5d": 33, "Ca 3d": 16, "Rh 4d": 11, "La 4f": 3, "Au 5d": 2, "the rest": 35}, "states_at_the_fermi_level_per_eV_per_atom_of_its_element": {"Ca 3d": 0.34, "La 5d": 0.69, "La 4f": 0.074, "Rh 4d": 0.24, "Au 5d": 0.04}}, "ground_state": {"method": "r²SCAN", "program": "our DFT code", "energy_above_hull_meV_per_atom": 54, "magnetic_order": "none"}, "notes_on_the_results": {"notes": ["Within 1.5 eV of the Fermi level the density of states, per eV and atom and averaged over about 0.1 eV, is highest (1.74) at the lower end of that range. Within 1.5 eV of the Fermi level it is lowest (0.13) at −0.70 eV."]}, "run_times": {"this_property": ["Our DFT code, r²SCAN single point with density of states, 2 runs (4 atoms, 9×9×9 k-mesh, 4,624-point k-mesh for the density of states): 25 to 26 s each on 16 vCPUs (AMD EPYC).", "Of these, the runs added for the analysis of the shells (methods run: r²SCAN) used 6.7 vCPU-minutes.", "Of these, the runs added for the analysis of the Fermi level (methods run: r²SCAN) used 6.9 vCPU-minutes.", "A calculation may also rest on runs that weren't added for it."]}}